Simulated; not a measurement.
{"formula": "KLaSiS4", "space_group": "P2_1", "property": "Raman spectrum", "method": {"name": "harmonic modes at Γ, from force constants by displacements in r²SCAN+rVV10, and Born charges and Raman tensors by perturbation theory in r²SCAN, with Placzek's formula for a powder's areas at 532 nm and 300 K, off resonance", "program": "The DFT code, with our own scripts for the modes, their symmetries and their areas", "known_error": "In our tests on 40 insulators, half of 110 measured Raman lines were met within 1.4%, and nine in ten within 7%; the line of largest area was the one that is measured strongest in 8 of 10 crystals (whose spectra we took from memory), and no efficiency was set against a measured one."}, "notes": ["Strongest means of largest area. Widths aren't calculated, and a narrow line may stand taller.", "Only a few kinds of bond are examined in naming a mode's motion, so it may also stretch others.", "Stability away from Γ wasn't calculated.", "The remaining notes are on the crystal's structure and ground state.", "The gap in r²SCAN+rVV10 is typically 20 to 30% too narrow, by our tests."], "structure": {"cell": {"a": 6.567, "b": 6.609, "c": 8.597, "beta": 107.56}, "sites": [["K", "2a", 0.2222, 0, 0.4324], ["La", "2a", 0.2679, 0.0113, 0.9477], ["Si", "2a", 0.2886, 0.4918, 0.1903], ["S", "2a", 0.0935, 0.4913, 0.3436], ["S", "2a", 0.108, 0.4686, 0.9383], ["S", "2a", 0.4869, 0.7519, 0.2264], ["S", "2a", 0.4892, 0.7495, 0.7643]], "relaxed_in": "r²SCAN+rVV10", "starting_structure": "a calculated one from the Materials Project"}, "values": {"lines_allowed_by_symmetry": 39, "strongest_line_cm-1": 404, "strongest_line_percent_of_area": 28, "strongest_line_efficiency_1e-9_per_cm_per_sr": 300, "total_efficiency_1e-9_per_cm_per_sr": 1100, "lines": [{"frequency_cm-1": 58, "symmetry": "A", "area_percent_of_strongest": 5, "kinetic_energy_and_motion": "S 63%, La 32%; stretches La–S"}, {"frequency_cm-1": 74, "symmetry": "A", "area_percent_of_strongest": 10, "kinetic_energy_and_motion": "K 50%, La 32%, S 16%"}, {"frequency_cm-1": 76, "symmetry": "B", "area_percent_of_strongest": 8, "kinetic_energy_and_motion": "La 53%, K 37%"}, {"frequency_cm-1": 80, "symmetry": "A", "area_percent_of_strongest": 2, "kinetic_energy_and_motion": "K 69%, La 15%"}, {"frequency_cm-1": 81, "symmetry": "B", "area_percent_of_strongest": 1, "kinetic_energy_and_motion": "K 64%, La 23%"}, {"frequency_cm-1": 87, "symmetry": "B", "area_percent_of_strongest": 2, "kinetic_energy_and_motion": "K 49%, S 35%"}, {"frequency_cm-1": 89, "symmetry": "A", "area_percent_of_strongest": 4, "kinetic_energy_and_motion": "La 67%, S 22%"}, {"frequency_cm-1": 93, "symmetry": "A", "area_percent_of_strongest": 3, "kinetic_energy_and_motion": "K 47%, La 33%, S 15%"}, {"frequency_cm-1": 113, "symmetry": "B", "area_percent_of_strongest": "<1", "kinetic_energy_and_motion": "S 47%, K 35%"}, {"frequency_cm-1": 116, "symmetry": "A", "area_percent_of_strongest": "<1", "kinetic_energy_and_motion": "S 60%, K 35%"}, {"frequency_cm-1": 121, "symmetry": "A", "area_percent_of_strongest": 5, "kinetic_energy_and_motion": "K 54%, S 43%"}, {"frequency_cm-1": 130, "symmetry": "B", "area_percent_of_strongest": 18, "kinetic_energy_and_motion": "S 77%"}, {"frequency_cm-1": 134, "symmetry": "B", "area_percent_of_strongest": 1, "kinetic_energy_and_motion": "K 78%"}, {"frequency_cm-1": 143, "symmetry": "A", "area_percent_of_strongest": 47, "kinetic_energy_and_motion": "S 55%, Si 23%, K 20%; shifts SiS₄ groups"}, {"frequency_cm-1": 152, "symmetry": "B", "area_percent_of_strongest": 2, "kinetic_energy_and_motion": "S 59%, La 28%; stretches La–S"}, {"frequency_cm-1": 157, "symmetry": "B", "area_percent_of_strongest": 2, "kinetic_energy_and_motion": "S 78%; turns SiS₄ groups"}, {"frequency_cm-1": 159, "symmetry": "A", "area_percent_of_strongest": 4, "kinetic_energy_and_motion": "S 64%, La 27%; stretches La–S"}, {"frequency_cm-1": 160, "symmetry": "B", "area_percent_of_strongest": 2, "kinetic_energy_and_motion": "La 45%, S 37%, Si 17%; stretches La–S"}, {"frequency_cm-1": 163, "symmetry": "A", "area_percent_of_strongest": 3, "kinetic_energy_and_motion": "S 62%, La 26%; stretches La–S"}, {"frequency_cm-1": 180, "symmetry": "B", "area_percent_of_strongest": 2, "kinetic_energy_and_motion": "S 97%; turns SiS₄ groups"}, {"frequency_cm-1": 181, "symmetry": "A", "area_percent_of_strongest": 4, "kinetic_energy_and_motion": "S 87%; turns SiS₄ groups"}, {"frequency_cm-1": 196, "symmetry": "A", "area_percent_of_strongest": 1, "kinetic_energy_and_motion": "S 96%; bends SiS₄ groups"}, {"frequency_cm-1": 212, "symmetry": "B", "area_percent_of_strongest": 28, "kinetic_energy_and_motion": "S 95%; bends SiS₄ groups"}, {"frequency_cm-1": 224, "symmetry": "A", "area_percent_of_strongest": 11, "kinetic_energy_and_motion": "S 86%; bends SiS₄ groups"}, {"frequency_cm-1": 231, "symmetry": "B", "area_percent_of_strongest": 1, "kinetic_energy_and_motion": "S 87%; bends SiS₄ groups"}, {"frequency_cm-1": 239, "symmetry": "A", "area_percent_of_strongest": 34, "kinetic_energy_and_motion": "S 92%; bends SiS₄ groups"}, {"frequency_cm-1": 254, "symmetry": "B", "area_percent_of_strongest": 1, "kinetic_energy_and_motion": "S 96%; bends SiS₄ groups"}, {"frequency_cm-1": 269, "symmetry": "B", "area_percent_of_strongest": 3, "kinetic_energy_and_motion": "S 85%; bends SiS₄ groups"}, {"frequency_cm-1": 270, "symmetry": "A", "area_percent_of_strongest": 23, "kinetic_energy_and_motion": "S 88%; bends SiS₄ groups"}, {"frequency_cm-1": 289, "symmetry": "A", "area_percent_of_strongest": 22, "kinetic_energy_and_motion": "S 91%; bends SiS₄ groups"}, {"frequency_cm-1": 294, "symmetry": "B", "area_percent_of_strongest": "<1", "kinetic_energy_and_motion": "S 88%; bends SiS₄ groups"}, {"frequency_cm-1": 404, "symmetry": "A", "area_percent_of_strongest": 100, "kinetic_energy_and_motion": "S 99%; stretches Si–S symmetrically"}, {"frequency_cm-1": 405, "symmetry": "B", "area_percent_of_strongest": "<1", "kinetic_energy_and_motion": "S 99%; stretches Si–S symmetrically"}, {"frequency_cm-1": 514, "symmetry": "A", "area_percent_of_strongest": "<1", "kinetic_energy_and_motion": "Si 62%, S 38%; stretches Si–S antisymmetrically"}, {"frequency_cm-1": 515, "symmetry": "B", "area_percent_of_strongest": "<1", "kinetic_energy_and_motion": "Si 62%, S 38%; stretches Si–S antisymmetrically"}, {"frequency_cm-1": 518, "symmetry": "A", "area_percent_of_strongest": 2, "kinetic_energy_and_motion": "Si 63%, S 37%; stretches Si–S antisymmetrically"}, {"frequency_cm-1": 527, "symmetry": "B", "area_percent_of_strongest": "<1", "kinetic_energy_and_motion": "Si 62%, S 37%; stretches Si–S antisymmetrically"}, {"frequency_cm-1": 564, "symmetry": "A", "area_percent_of_strongest": 10, "kinetic_energy_and_motion": "Si 66%, S 33%; stretches Si–S antisymmetrically"}, {"frequency_cm-1": 564, "symmetry": "B", "area_percent_of_strongest": "<1", "kinetic_energy_and_motion": "Si 67%, S 33%; stretches Si–S antisymmetrically"}], "optical_modes_by_where_symmetry_allows_them": {"Raman and infrared": "20A + 19B"}, "mean_electronic_permittivity": 4.39}, "ground_state": {"method": "r²SCAN+rVV10", "program": "dft", "energy_above_hull_meV_per_atom": 0, "magnetic_order": "none"}, "notes_on_the_results": {"notes": ["In the vibration at 404 cm⁻¹, with the largest move of an atom taken as 0.1 Å, the first-order changes of length include +0.08 to +0.12 Å for Si–S (2.10 to 2.14 Å long, and changing most at 2.14), −0.03 to +0.02 Å for La–S (2.89 to 3.19 Å long, and changing most at 2.94) and −0.10 to +0.02 Å for K–S (3.23 to 3.49 Å long, and changing most at 3.28).", "For the three strongest lines, the sites with at least 15% of the kinetic energy are: S2 (30%), S3 (23%), S1 (23%) and S4 (22%) in the A line at 404 cm⁻¹; Si (23%), S2 (23%) and K (20%) in the A line at 143 cm⁻¹; S2 (37%), S1 (31%) and S4 (21%) in the A line at 239 cm⁻¹. An element's sites are numbered in the structure's order.", "Polar modes are given at their transverse frequencies, with only the Raman area that is scattered within about 15 cm⁻¹ of those. Their longitudinal and oblique waves scatter at other frequencies, up to 594 cm⁻¹, and are left out of the lines, the total and the shares."]}, "run_times": {"this_property": ["r²SCAN+rVV10 finite-difference Γ-point phonons with their ground state (14 atoms, 24 k-points): 2.1 min on 16 vCPUs (Intel Xeon).", "r²SCAN DFPT permittivity and Born charges with their ground state (14 atoms, 24 k-points, further k-points of its own for the field's response): 30 s on 16 vCPUs (AMD EPYC).", "r²SCAN DFPT Raman tensors and χ⁽²⁾ with their ground state (14 atoms, 18 k-points, 48-point k-mesh for the density and further k-points of its own for the field's response): 4.1 min on 16 vCPUs (Intel Xeon).", "Together these used 1.8 vCPU-hours."]}}